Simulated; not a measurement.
{"formula": "PbCo2(AsO4)2", "space_group": "R-3", "property": "refractive index and optical absorption", "method": {"name": "r²SCAN+U by independent particles, moved to HSE06's gap, without excitons, local fields, phonons or spin–orbit coupling", "program": "dft", "known_error": "We have no test on magnets, and in our tests on 54 other crystals with direct gaps over 1.2 eV, it missed the refractive index measured below the gap by 3% on average."}, "notes": ["In a magnet one shift for all transitions is crude, and those within an ion's own shell, which colour many such crystals, are missing. If p, d or f levels of Pb form a band edge, spin–orbit coupling mixes them, which can brighten a weak or forbidden transition, though not one that parity forbids, and can shrink the spread between polarisations.", "Spin–orbit coupling, which is left out, narrows the band gap by an estimated 0.29 eV, and may move the onsets by as much.", "The onsets share the error of HSE06's gap. In our tests on 44 magnetic insulators of 3d metals, HSE06 missed the measured gap, mostly an edge of absorption, by 0.7 eV on average, and was usually too wide.", "The remaining notes are on the crystal's structure and ground state.", "In our tests on oxides, the gap in r²SCAN with a U missed measured ones by 0.5 eV on average, and was about as often too wide as too narrow.", "With spin–orbit coupling a gap in r²SCAN+U is usually too narrow, so it needn't be nearer the real one than the gap without.", "r²SCAN+U can choose the wrong magnetic order, or give one to a crystal that really has none."], "caution": "Some of these results are doubtful; see the notes after them.", "structure": {"cell": {"a": 4.999, "c": 22.245}, "sites": [["Pb", "3a", 0, 0, 0], ["Co", "6c", 0, 0, 0.1716], ["As", "6c", 0, 0, 0.4206], ["O", "6c", 0, 0, 0.3459], ["O", "18f", -0.0014, 0.349, 0.7786]], "relaxed_in": "r²SCAN+U (U = 2.3 eV on Co)", "starting_structure": "a calculated one from the Open Quantum Materials Database"}, "values": {"refractive_index_at_long_wavelengths": 2.02, "electronic_permittivity": 4.07, "refractive_index_at_589_nm": 2.07, "refractive_index_at_589_nm_by_polarisation": {"across c": 2.08, "along c": 2.05}, "birefringence_at_long_wavelengths": 0.029, "birefringence_at_589_nm": 0.034, "abbe_number": 28, "onset_of_direct_absorption_at_1_per_μm_eV": 4.14, "onset_above_band_gap_eV": 0.28, "onset_of_direct_absorption_at_10_per_μm_eV": 5.11, "direct_absorption_at_589_nm_per_μm": 0, "efficiency_of_an_ideal_solar_cell_0.5_μm_thick_by_direct_absorption_percent": 0.0}, "ground_state": {"method": "r²SCAN+U", "program": "dft", "energy_above_hull_meV_per_atom": 12, "magnetic_order": "antiferromagnetic"}, "notes_on_the_results": {"notes": ["Every transition is moved up by 0.76 eV, which makes the least direct gap 3.86 eV, as in HSE06. That is also its band gap.", "The transition across r²SCAN+U's least direct gap is weak: its Kane energy 2|p|²/m is 0.02 eV, as a mean over polarisations (0.03 across c and 0.00 along c). The first transition at that point whose mean Kane energy is 1 eV or more lies 1.60 eV higher.", "Some polarisation reaches 1 per μm at 4.11 eV, and at 4.61 eV all of them do, a spread of 0.50 eV. By axis, it is first reached at 4.13 eV across c and 4.59 eV along c. In between, the strongest absorption falls back to 0.89 per μm, at 4.30 eV.", "Up to 11 eV, the mean ε₂, smoothed by 0.1 eV, has peaks of 5.1 at 5.9 eV, 5.0 at 6.9 eV, 5.0 at 7.3 eV and 3.2 at 10.0 eV.", "The order of its spins splits polarisations that the given structure makes alike, so the spread of the onsets is unsure, and the birefringence may owe something to that order."]}, "run_times": {"this_property": ["HSE06 single point with band energies (26 atoms, 16 k-points, bands at 1 k-point, spin-polarised): 1.9 min on 16 vCPUs (Intel Xeon).", "r²SCAN+U single point with independent-particle optics (26 atoms, 128 k-points, 218 bands, k·p interpolation between the k-points, spin-polarised): 6.2 min on 16 vCPUs (Intel Xeon).", "r²SCAN+U single point with independent-particle optics (26 atoms, 128 k-points, 1 k-point for the optics, 60 empty bands, spin-polarised): 54 s on 16 vCPUs (AMD EPYC).", "Together these used 2.4 vCPU-hours."]}}